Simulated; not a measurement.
{"series": "Core levels of the products of the adsorption of SiH3(NMe2) on the close-packed faces of bare metals", "what_changes": "the metal", "about": "These values are gathered from the members' own records, and the series may have further members that aren't given here. A pair of members is compared in the methods that have both. The methods disagree on it if two put it in opposite orders, each by more than any stated margin, and it's otherwise too close to tell if one is within that margin. Signs are counted likewise. A percentage is null where the mean size is within the margin. Agreement between methods doesn't show that they're right.", "quantities": [{"quantity": "Si 2p3/2 binding energy from the Fermi level, in eV", "methods_and_checks": ["Plane-wave PAW DFT in VASP 6.6.1, as the difference of total energies with and without a core hole, corrected on a surface for the hole's periodic images. Each functional takes the same structure, which r²SCAN+rVV10 in our DFT code relaxed, mostly from a learned potential's proposal. Each element's binding energies are tied to one measured line, so the functionals' agreement on their size shows little, and it's their changes between members that test them. The runs have a frozen core, and on our test molecules r²SCAN's 2p shifts of Al, Si, P and S were on average 6 to 7% larger than all-electron PySCF's, by up to 0.6 eV, and some metals' were off by as large a share or more. A small shift whose initial- and final-state parts nearly cancel can be off by a larger one. A member with unlike atoms of an element gives the sort that its note names. Unless the quantity names an element, that atom can be of another element from one member to the next, as the one that binds comes first. Outside metals each face has its own zero, its vacuum level, so a change of binding energy between faces includes that of their potentials, and spectra wouldn't show it as it stands. Members can differ in their site and coverage, and their own records have the known errors."], "members": [{"member": "bare Mo(110)", "note": "2p3/2 of Si in C2H6NSi, bonded to N, and to 3 Mo of the surface; its sort is unchecked against measurements", "r²SCAN": 99.08, "RPBE": 99.16, "PBEsol": 99.27}, {"member": "bare Ru(0001)", "note": "2p3/2 of Si in C2H6NSi, bonded to N, and to 3 Ru of the surface; its sort is unchecked against measurements", "r²SCAN": 99.54, "RPBE": 99.58, "PBEsol": 99.65}, {"member": "bare Rh(111)", "note": "2p3/2 of Si in C2H6NSi, bonded to N, and to 3 Rh of the surface; its sort is unchecked against measurements", "r²SCAN": 99.34, "RPBE": 99.4, "PBEsol": 99.48}, {"member": "bare Ir(111)", "note": "2p3/2 of Si in C2H6NSi, bonded to N, and to 3 Ir of the surface; its sort is unchecked against measurements", "r²SCAN": 100.03, "RPBE": 100.05, "PBEsol": 100.1}], "agreement": {"margin": 0.1, "all methods": {"on_each_member's_sign": {"agree": 4, "disagree": 0}, "on_each_pair's_order": {"agree": 6, "disagree": 0}}, "RPBE against r²SCAN": {"on_each_member's_sign": {"agree": 4, "disagree": 0}, "on_each_pair's_order": {"agree": 6, "disagree": 0}, "mean_difference": 0.05, "mean_absolute_difference_as_percent_of_the_mean_size": 0.1, "mean_absolute_difference_in_changes_between_members_as_percent_of_their_mean_size": 6.6}, "PBEsol against r²SCAN": {"on_each_member's_sign": {"agree": 4, "disagree": 0}, "on_each_pair's_order": {"agree": 6, "disagree": 0}, "mean_difference": 0.127, "mean_absolute_difference_as_percent_of_the_mean_size": 0.1, "mean_absolute_difference_in_changes_between_members_as_percent_of_their_mean_size": 12.8}}}, {"quantity": "shift from free SiH3(NMe2)'s Si bonded to 3 H and N, in eV", "methods_and_checks": ["Plane-wave PAW DFT in VASP 6.6.1, as the difference of total energies with and without a core hole, corrected on a surface for the hole's periodic images. Each functional takes the same structure, which r²SCAN+rVV10 in our DFT code relaxed, mostly from a learned potential's proposal. Each element's binding energies are tied to one measured line, so the functionals' agreement on their size shows little, and it's their changes between members that test them. The runs have a frozen core, and on our test molecules r²SCAN's 2p shifts of Al, Si, P and S were on average 6 to 7% larger than all-electron PySCF's, by up to 0.6 eV, and some metals' were off by as large a share or more. A small shift whose initial- and final-state parts nearly cancel can be off by a larger one. A member with unlike atoms of an element gives the sort that its note names. Unless the quantity names an element, that atom can be of another element from one member to the next, as the one that binds comes first. Outside metals each face has its own zero, its vacuum level, so a change of binding energy between faces includes that of their potentials, and spectra wouldn't show it as it stands. Members can differ in their site and coverage, and their own records have the known errors."], "members": [{"member": "bare Mo(110)", "note": "2p3/2 of Si in C2H6NSi, bonded to N, and to 3 Mo of the surface; counted from free SiH3(NMe2)'s Si bonded to 3 H and N; its sort is unchecked against measurements", "r²SCAN": -2.99, "RPBE": -3.06, "PBEsol": -2.67}, {"member": "bare Ru(0001)", "note": "2p3/2 of Si in C2H6NSi, bonded to N, and to 3 Ru of the surface; counted from free SiH3(NMe2)'s Si bonded to 3 H and N; its sort is unchecked against measurements", "r²SCAN": -2.12, "RPBE": -2.21, "PBEsol": -1.86}, {"member": "bare Rh(111)", "note": "2p3/2 of Si in C2H6NSi, bonded to N, and to 3 Rh of the surface; counted from free SiH3(NMe2)'s Si bonded to 3 H and N; its sort is unchecked against measurements", "r²SCAN": -2.23, "RPBE": -2.29, "PBEsol": -1.91}, {"member": "bare Ir(111)", "note": "2p3/2 of Si in C2H6NSi, bonded to N, and to 3 Ir of the surface; counted from free SiH3(NMe2)'s Si bonded to 3 H and N; its sort is unchecked against measurements", "r²SCAN": -1.11, "RPBE": -1.26, "PBEsol": -0.94}], "agreement": {"margin": 0.1, "all methods": {"on_each_member's_sign": {"agree": 4, "disagree": 0}, "on_each_pair's_order": {"agree": 5, "disagree": 0, "too_close_to_tell": 1}}, "RPBE against r²SCAN": {"on_each_member's_sign": {"agree": 4, "disagree": 0}, "on_each_pair's_order": {"agree": 5, "disagree": 0, "too_close_to_tell": 1}, "mean_difference": -0.0925, "mean_absolute_difference_as_percent_of_the_mean_size": 4.4, "mean_absolute_difference_in_changes_between_members_as_percent_of_their_mean_size": 5.0}, "PBEsol against r²SCAN": {"on_each_member's_sign": {"agree": 4, "disagree": 0}, "on_each_pair's_order": {"agree": 5, "disagree": 0, "too_close_to_tell": 1}, "mean_difference": 0.268, "mean_absolute_difference_as_percent_of_the_mean_size": 12.7, "mean_absolute_difference_in_changes_between_members_as_percent_of_their_mean_size": 8.9}}}, {"quantity": "N 1s binding energy from the Fermi level, in eV", "methods_and_checks": ["Plane-wave PAW DFT in VASP 6.6.1, as the difference of total energies with and without a core hole, corrected on a surface for the hole's periodic images. Each functional takes the same structure, which r²SCAN+rVV10 in our DFT code relaxed, mostly from a learned potential's proposal. Each element's binding energies are tied to one measured line, so the functionals' agreement on their size shows little, and it's their changes between members that test them. The runs have a frozen core, and on our test molecules r²SCAN's 2p shifts of Al, Si, P and S were on average 6 to 7% larger than all-electron PySCF's, by up to 0.6 eV, and some metals' were off by as large a share or more. A small shift whose initial- and final-state parts nearly cancel can be off by a larger one. A member with unlike atoms of an element gives the sort that its note names. Unless the quantity names an element, that atom can be of another element from one member to the next, as the one that binds comes first. Outside metals each face has its own zero, its vacuum level, so a change of binding energy between faces includes that of their potentials, and spectra wouldn't show it as it stands. Members can differ in their site and coverage, and their own records have the known errors."], "members": [{"member": "bare Mo(110)", "note": "1s of N in C2H6NSi, bonded to 2 C and Si; its sort is unchecked against measurements", "r²SCAN": 398.34, "RPBE": 398.38, "PBEsol": 398.48}, {"member": "bare Ru(0001)", "note": "1s of N in C2H6NSi, bonded to 2 C and Si; its sort is unchecked against measurements", "r²SCAN": 398.38, "RPBE": 398.43, "PBEsol": 398.52}, {"member": "bare Rh(111)", "note": "1s of N in C2H6NSi, bonded to 2 C and Si; its sort is unchecked against measurements", "r²SCAN": 398.31, "RPBE": 398.37, "PBEsol": 398.45}, {"member": "bare Ir(111)", "note": "1s of N in C2H6NSi, bonded to 2 C and Si; its sort is unchecked against measurements", "r²SCAN": 398.59, "RPBE": 398.64, "PBEsol": 398.74}], "agreement": {"margin": 0.1, "all methods": {"on_each_member's_sign": {"agree": 4, "disagree": 0}, "on_each_pair's_order": {"agree": 3, "disagree": 0, "too_close_to_tell": 3}}, "RPBE against r²SCAN": {"on_each_member's_sign": {"agree": 4, "disagree": 0}, "on_each_pair's_order": {"agree": 3, "disagree": 0, "too_close_to_tell": 3}, "mean_difference": 0.05, "mean_absolute_difference_as_percent_of_the_mean_size": 0.0, "mean_absolute_difference_in_changes_between_members_as_percent_of_their_mean_size": 6.8}, "PBEsol against r²SCAN": {"on_each_member's_sign": {"agree": 4, "disagree": 0}, "on_each_pair's_order": {"agree": 3, "disagree": 0, "too_close_to_tell": 3}, "mean_difference": 0.143, "mean_absolute_difference_as_percent_of_the_mean_size": 0.0, "mean_absolute_difference_in_changes_between_members_as_percent_of_their_mean_size": 3.4}}}, {"quantity": "shift from free SiH3(NMe2)'s N bonded to 2 C and Si, in eV", "methods_and_checks": ["Plane-wave PAW DFT in VASP 6.6.1, as the difference of total energies with and without a core hole, corrected on a surface for the hole's periodic images. Each functional takes the same structure, which r²SCAN+rVV10 in our DFT code relaxed, mostly from a learned potential's proposal. Each element's binding energies are tied to one measured line, so the functionals' agreement on their size shows little, and it's their changes between members that test them. The runs have a frozen core, and on our test molecules r²SCAN's 2p shifts of Al, Si, P and S were on average 6 to 7% larger than all-electron PySCF's, by up to 0.6 eV, and some metals' were off by as large a share or more. A small shift whose initial- and final-state parts nearly cancel can be off by a larger one. A member with unlike atoms of an element gives the sort that its note names. Unless the quantity names an element, that atom can be of another element from one member to the next, as the one that binds comes first. Outside metals each face has its own zero, its vacuum level, so a change of binding energy between faces includes that of their potentials, and spectra wouldn't show it as it stands. Members can differ in their site and coverage, and their own records have the known errors."], "members": [{"member": "bare Mo(110)", "note": "1s of N in C2H6NSi, bonded to 2 C and Si; counted from free SiH3(NMe2)'s N bonded to 2 C and Si; its sort is unchecked against measurements", "r²SCAN": -1.37, "RPBE": -1.49, "PBEsol": -1.29}, {"member": "bare Ru(0001)", "note": "1s of N in C2H6NSi, bonded to 2 C and Si; counted from free SiH3(NMe2)'s N bonded to 2 C and Si; its sort is unchecked against measurements", "r²SCAN": -0.92, "RPBE": -1.01, "PBEsol": -0.81}, {"member": "bare Rh(111)", "note": "1s of N in C2H6NSi, bonded to 2 C and Si; counted from free SiH3(NMe2)'s N bonded to 2 C and Si; its sort is unchecked against measurements", "r²SCAN": -0.9, "RPBE": -0.98, "PBEsol": -0.77}, {"member": "bare Ir(111)", "note": "1s of N in C2H6NSi, bonded to 2 C and Si; counted from free SiH3(NMe2)'s N bonded to 2 C and Si; its sort is unchecked against measurements", "r²SCAN": -0.19, "RPBE": -0.31, "PBEsol": -0.13}], "agreement": {"margin": 0.1, "all methods": {"on_each_member's_sign": {"agree": 4, "disagree": 0}, "on_each_pair's_order": {"agree": 5, "disagree": 0, "too_close_to_tell": 1}}, "RPBE against r²SCAN": {"on_each_member's_sign": {"agree": 4, "disagree": 0}, "on_each_pair's_order": {"agree": 5, "disagree": 0, "too_close_to_tell": 1}, "mean_difference": -0.102, "mean_absolute_difference_as_percent_of_the_mean_size": 12.1, "mean_absolute_difference_in_changes_between_members_as_percent_of_their_mean_size": 4.2}, "PBEsol against r²SCAN": {"on_each_member's_sign": {"agree": 4, "disagree": 0}, "on_each_pair's_order": {"agree": 5, "disagree": 0, "too_close_to_tell": 1}, "mean_difference": 0.095, "mean_absolute_difference_as_percent_of_the_mean_size": 11.2, "mean_absolute_difference_in_changes_between_members_as_percent_of_their_mean_size": 6.7}}}, {"quantity": "C 1s binding energy from the Fermi level, in eV", "methods_and_checks": ["Plane-wave PAW DFT in VASP 6.6.1, as the difference of total energies with and without a core hole, corrected on a surface for the hole's periodic images. Each functional takes the same structure, which r²SCAN+rVV10 in our DFT code relaxed, mostly from a learned potential's proposal. Each element's binding energies are tied to one measured line, so the functionals' agreement on their size shows little, and it's their changes between members that test them. The runs have a frozen core, and on our test molecules r²SCAN's 2p shifts of Al, Si, P and S were on average 6 to 7% larger than all-electron PySCF's, by up to 0.6 eV, and some metals' were off by as large a share or more. A small shift whose initial- and final-state parts nearly cancel can be off by a larger one. A member with unlike atoms of an element gives the sort that its note names. Unless the quantity names an element, that atom can be of another element from one member to the next, as the one that binds comes first. Outside metals each face has its own zero, its vacuum level, so a change of binding energy between faces includes that of their potentials, and spectra wouldn't show it as it stands. Members can differ in their site and coverage, and their own records have the known errors."], "members": [{"member": "bare Mo(110)", "note": "1s of C in C2H6NSi, bonded to 3 H and N; its own record has a doubt; its sort is unchecked against measurements. With a hole in every cell the work function is under 2 eV, so the species probably draws too many electrons.", "r²SCAN": 285.81, "RPBE": 285.82, "PBEsol": 285.74}, {"member": "bare Ru(0001)", "note": "1s of C in C2H6NSi, bonded to 3 H and N; its own record has a doubt; its sort is unchecked against measurements. With a hole in every cell the work function is under 2 eV, so the species probably draws too many electrons.", "r²SCAN": 285.79, "RPBE": 285.82, "PBEsol": 285.71}, {"member": "bare Rh(111)", "note": "1s of C in C2H6NSi, bonded to 3 H and N; its own record has a doubt; its sort is unchecked against measurements. With a hole in every cell the work function is under 2 eV, so the species probably draws too many electrons.", "r²SCAN": 285.81, "RPBE": 285.86, "PBEsol": 285.73}, {"member": "bare Ir(111)", "note": "1s of C in C2H6NSi, bonded to 3 H and N; its own record has a doubt; its sort is unchecked against measurements. With a hole in every cell the work function is under 2 eV, so the species probably draws too many electrons.", "r²SCAN": 285.96, "RPBE": 286.04, "PBEsol": 285.92}], "agreement": {"margin": 0.1, "all methods": {"on_each_member's_sign": {"agree": 4, "disagree": 0}, "on_each_pair's_order": {"agree": 3, "disagree": 0, "too_close_to_tell": 3}}, "RPBE against r²SCAN": {"on_each_member's_sign": {"agree": 4, "disagree": 0}, "on_each_pair's_order": {"agree": 3, "disagree": 0, "too_close_to_tell": 3}, "mean_difference": 0.0425, "mean_absolute_difference_as_percent_of_the_mean_size": 0.0, "mean_absolute_difference_in_changes_between_members_as_percent_of_their_mean_size": null}, "PBEsol against r²SCAN": {"on_each_member's_sign": {"agree": 4, "disagree": 0}, "on_each_pair's_order": {"agree": 3, "disagree": 0, "too_close_to_tell": 3}, "mean_difference": -0.0675, "mean_absolute_difference_as_percent_of_the_mean_size": 0.0, "mean_absolute_difference_in_changes_between_members_as_percent_of_their_mean_size": null}}}, {"quantity": "shift from free SiH3(NMe2)'s C bonded to 3 H and N, in eV", "methods_and_checks": ["Plane-wave PAW DFT in VASP 6.6.1, as the difference of total energies with and without a core hole, corrected on a surface for the hole's periodic images. Each functional takes the same structure, which r²SCAN+rVV10 in our DFT code relaxed, mostly from a learned potential's proposal. Each element's binding energies are tied to one measured line, so the functionals' agreement on their size shows little, and it's their changes between members that test them. The runs have a frozen core, and on our test molecules r²SCAN's 2p shifts of Al, Si, P and S were on average 6 to 7% larger than all-electron PySCF's, by up to 0.6 eV, and some metals' were off by as large a share or more. A small shift whose initial- and final-state parts nearly cancel can be off by a larger one. A member with unlike atoms of an element gives the sort that its note names. Unless the quantity names an element, that atom can be of another element from one member to the next, as the one that binds comes first. Outside metals each face has its own zero, its vacuum level, so a change of binding energy between faces includes that of their potentials, and spectra wouldn't show it as it stands. Members can differ in their site and coverage, and their own records have the known errors."], "members": [{"member": "bare Mo(110)", "note": "1s of C in C2H6NSi, bonded to 3 H and N; counted from free SiH3(NMe2)'s C bonded to 3 H and N; its own record has a doubt; its sort is unchecked against measurements. With a hole in every cell the work function is under 2 eV, so the species probably draws too many electrons.", "r²SCAN": -1.11, "RPBE": -1.21, "PBEsol": -1.06}, {"member": "bare Ru(0001)", "note": "1s of C in C2H6NSi, bonded to 3 H and N; counted from free SiH3(NMe2)'s C bonded to 3 H and N; its own record has a doubt; its sort is unchecked against measurements. With a hole in every cell the work function is under 2 eV, so the species probably draws too many electrons.", "r²SCAN": -0.71, "RPBE": -0.79, "PBEsol": -0.65}, {"member": "bare Rh(111)", "note": "1s of C in C2H6NSi, bonded to 3 H and N; counted from free SiH3(NMe2)'s C bonded to 3 H and N; its own record has a doubt; its sort is unchecked against measurements. With a hole in every cell the work function is under 2 eV, so the species probably draws too many electrons.", "r²SCAN": -0.6, "RPBE": -0.65, "PBEsol": -0.51}, {"member": "bare Ir(111)", "note": "1s of C in C2H6NSi, bonded to 3 H and N; counted from free SiH3(NMe2)'s C bonded to 3 H and N; its own record has a doubt; its sort is unchecked against measurements. With a hole in every cell the work function is under 2 eV, so the species probably draws too many electrons.", "r²SCAN": -0.03, "RPBE": -0.08, "PBEsol": 0.03}], "agreement": {"margin": 0.1, "all methods": {"on_each_member's_sign": {"agree": 3, "disagree": 0, "too_close_to_tell": 1}, "on_each_pair's_order": {"agree": 6, "disagree": 0}}, "RPBE against r²SCAN": {"on_each_member's_sign": {"agree": 3, "disagree": 0, "too_close_to_tell": 1}, "on_each_pair's_order": {"agree": 6, "disagree": 0}, "mean_difference": -0.07, "mean_absolute_difference_as_percent_of_the_mean_size": 11.4, "mean_absolute_difference_in_changes_between_members_as_percent_of_their_mean_size": 5.4}, "PBEsol against r²SCAN": {"on_each_member's_sign": {"agree": 3, "disagree": 0, "too_close_to_tell": 1}, "on_each_pair's_order": {"agree": 6, "disagree": 0}, "mean_difference": 0.065, "mean_absolute_difference_as_percent_of_the_mean_size": 10.6, "mean_absolute_difference_in_changes_between_members_as_percent_of_their_mean_size": 3.6}}}, {"quantity": "shift from the substrate's own line, of a surface atom that the species has changed, in eV", "methods_and_checks": ["Plane-wave PAW DFT in VASP 6.6.1, as the difference of total energies with and without a core hole, corrected on a surface for the hole's periodic images. Each functional takes the same structure, which r²SCAN+rVV10 in our DFT code relaxed, mostly from a learned potential's proposal. Each element's binding energies are tied to one measured line, so the functionals' agreement on their size shows little, and it's their changes between members that test them. The runs have a frozen core, and on our test molecules r²SCAN's 2p shifts of Al, Si, P and S were on average 6 to 7% larger than all-electron PySCF's, by up to 0.6 eV, and some metals' were off by as large a share or more. A small shift whose initial- and final-state parts nearly cancel can be off by a larger one. A member with unlike atoms of an element gives the sort that its note names. Unless the quantity names an element, that atom can be of another element from one member to the next, as the one that binds comes first. Outside metals each face has its own zero, its vacuum level, so a change of binding energy between faces includes that of their potentials, and spectra wouldn't show it as it stands. Members can differ in their site and coverage, and their own records have the known errors."], "members": [{"member": "bare Mo(110)", "note": "3d5/2 of surface Mo bonded to H and 10 Mo, and to Si of the species; its sort is unchecked against measurements", "r²SCAN": -0.24, "RPBE": -0.25, "PBEsol": -0.26}, {"member": "bare Ru(0001)", "note": "3d5/2 of surface Ru bonded to H and 9 Ru, and to Si of the species; its sort is unchecked against measurements", "r²SCAN": -0.38, "RPBE": -0.37, "PBEsol": -0.38}, {"member": "bare Rh(111)", "note": "3d5/2 of surface Rh bonded to H and 9 Rh, and to Si of the species; its sort is unchecked against measurements", "r²SCAN": -0.17, "RPBE": -0.19, "PBEsol": -0.23}, {"member": "bare Ir(111)", "note": "4f7/2 of surface Ir bonded to H and 9 Ir, and to Si of the species; its sort is unchecked against measurements", "r²SCAN": -0.02, "RPBE": -0.04, "PBEsol": -0.08}], "agreement": {"margin": 0.1, "all methods": {"on_each_member's_sign": {"agree": 3, "disagree": 0, "too_close_to_tell": 1}, "on_each_pair's_order": {"agree": 5, "disagree": 0, "too_close_to_tell": 1}}, "RPBE against r²SCAN": {"on_each_member's_sign": {"agree": 3, "disagree": 0, "too_close_to_tell": 1}, "on_each_pair's_order": {"agree": 5, "disagree": 0, "too_close_to_tell": 1}, "mean_difference": -0.01, "mean_absolute_difference_as_percent_of_the_mean_size": 7.4, "mean_absolute_difference_in_changes_between_members_as_percent_of_their_mean_size": 8.7}, "PBEsol against r²SCAN": {"on_each_member's_sign": {"agree": 3, "disagree": 0, "too_close_to_tell": 1}, "on_each_pair's_order": {"agree": 5, "disagree": 0, "too_close_to_tell": 1}, "mean_difference": -0.035, "mean_absolute_difference_as_percent_of_the_mean_size": 17.3, "mean_absolute_difference_in_changes_between_members_as_percent_of_their_mean_size": 19.1}}}]}